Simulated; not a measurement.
{"formula": "ZrNi4As2", "space_group": "P4_2/mnm", "property": "Bader charges", "method": {"name": "r²SCAN, with Bader's analysis of the density", "program": "our DFT code", "known_error": "In our tests on over 100 crystals, our DFT code's and VASP's mean charges of an element differed by 0.01 e in the median, and by about 0.3 e at most, in perchlorates, where our DFT code's match a calculation with all the electrons."}, "notes": ["A Bader charge is not an oxidation state: in a salt it's usually smaller, and in an alloy it also counts how the atoms share the space.", "Our own script averages the atoms' charges, and gives any maximum of the density on a bond between two like atoms of a non-metal or metalloid to those atoms.", "Electrons between the atoms, as in an electride, count as an atom's unless the density has a maximum there."], "caution": "The crystal's structure or ground state is in some doubt; see the notes after the results.", "values": {"mean_charges_e": {"Zr": 1.68, "Ni": -0.06, "As": -0.72}, "mean_basin_volumes_Å3": {"Zr": 13.8, "Ni": 11.3, "As": 16.4}}, "structure": {"cell": {"a": 7.037, "c": 3.719}, "sites": [["Zr", "2a", 0, 0, 0], ["Ni", "8i", 0.1559, 0.5895, 0], ["As", "4f", 0.2829, 0.2829, 0]], "relaxed_in": "r²SCAN", "starting_structure": "a calculated one from the Materials Project"}, "ground_state": {"method": "r²SCAN", "program": "our DFT code", "energy_above_hull_meV_per_atom": 0, "magnetic_order": "ferromagnetic", "kind_of_order_is_decided_in_this_method": false}, "notes_on_the_results": {"notes": ["The remaining notes are on the crystal's structure and ground state.", "The magnetic order is undecided, since the lowest states are too close to rank with confidence. DFT often gives a metal weak moments that the real one lacks, so this one's may not be real."]}, "run_times": {"this_property": ["Our DFT code, r²SCAN single point with Bader charges (14 atoms, 450 k-points, spin-polarised): 58 s on 16 vCPUs (AMD EPYC)."]}}